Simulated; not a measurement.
{"formula": "Sr3GaIrO7", "space_group": "Cm", "property": "Bader charges", "method": {"name": "r²SCAN, with Bader's analysis of the density", "program": "our DFT code", "known_error": "In our tests on over 100 crystals, our DFT code's and VASP's mean charges of an element differed by 0.01 e in the median, and by about 0.3 e at most, in perchlorates, where our DFT code's match a calculation with all the electrons."}, "notes": ["Sites are numbered by element in the order of the structure's list, and are given only where an element's atoms differ by 0.05 e or more.", "A Bader charge is not an oxidation state: in a salt it's usually smaller, and in an alloy it also counts how the atoms share the space.", "Our own script averages the atoms' charges, and gives any maximum of the density on a bond between two like atoms of a non-metal or metalloid to those atoms.", "Electrons between the atoms, as in an electride, count as an atom's unless the density has a maximum there.", "The values leave out spin–orbit coupling.", "The remaining notes are on the crystal's structure and ground state.", "Without a U, r²SCAN can turn an insulating oxide or halide with moments into a metal.", "The magnetic orders were compared without spin–orbit coupling, which is strong on Ir, and can change which is lowest.", "r²SCAN can give a metal moments that are too large, or that the real one lacks, and can choose the wrong order."], "caution": "The crystal's structure or ground state is in some doubt; see the notes after the results.", "structure": {"cell": {"a": 21.516, "b": 3.88, "c": 7.703, "beta": 100.3}, "sites": [["Sr", "2a", 0, 0, 0], ["Sr", "2a", 0.0004, 0, 0.5053], ["Sr", "2a", 0.1664, 0, 0.086], ["Sr", "2a", 0.1699, 0, 0.5874], ["Sr", "2a", 0.3715, 0, 0.6877], ["Sr", "2a", 0.3728, 0, 0.19], ["Ga", "2a", 0.5749, 0, 0.291], ["Ga", "2a", 0.5753, 0, 0.7894], ["Ir", "2a", 0.781, 0, 0.3923], ["Ir", "2a", 0.7812, 0, 0.8942], ["O", "2a", 0.0867, 0, 0.2975], ["O", "2a", 0.0871, 0, 0.7948], ["O", "2a", 0.2852, 0, 0.3947], ["O", "2a", 0.2856, 0, 0.8959], ["O", "2a", 0.484, 0, 0.2518], ["O", "2a", 0.4844, 0, 0.7381], ["O", "2a", 0.5831, 0, 0.0442], ["O", "2a", 0.5918, 0, 0.5486], ["O", "2a", 0.6915, 0, 0.3208], ["O", "2a", 0.6916, 0, 0.8764], ["O", "2a", 0.7659, 0, 0.6356], ["O", "2a", 0.7987, 0, 0.152], ["O", "2a", 0.8762, 0, 0.4604], ["O", "2a", 0.8768, 0, 0.9215]], "relaxed_in": "r²SCAN", "starting_structure": "a calculated one, made by putting other elements into a structure from the Materials Project or the Crystallography Open Database and relaxing it with the learned potential PET-OMat"}, "values": {"mean_charges_e": {"Sr": 1.61, "Ga": 1.96, "Ir": 2.04, "O": -1.26}, "charges_of_unlike_sites_e": {"O1": -1.41, "O2": -1.41, "O3": -1.09, "O4": -1.09, "O5": -1.47, "O6": -1.46, "O7": -1.41, "O8": -1.41, "O9": -1.09, "O10": -1.09, "O11": -1.09, "O12": -1.09, "O13": -1.26, "O14": -1.27}, "mean_basin_volumes_Å3": {"Sr": 16.2, "Ga": 7.1, "Ir": 11.0, "O": 13.1}}, "ground_state": {"method": "r²SCAN", "program": "our DFT code", "energy_above_hull_meV_per_atom": 55, "magnetic_order": "ferromagnetic", "kind_of_order_is_decided_in_this_method": false}, "notes_on_the_results": {"notes": ["The remaining notes are on the crystal's structure and ground state.", "The crystal's relaxation began in space group I4mm with 12 atoms in the primitive cell, and didn't keep that symmetry.", "The magnetic order is undecided, since an order that lay near or below parallel spins in rougher runs has no final run on this structure.", "By the formula's charges, its Ir has four 5d electrons, and in an octahedron spin–orbit coupling usually leaves such an ion with no moment (J = 0). So the real crystal may well have no moments on Ir, and no order of them. In our tests K₂OsBr₆ and Ba₂YIrO₆ kept their moments even with the coupling, though both are really non-magnetic (Warzanowski et al., doi:10.1103/PhysRevB.108.125120, 2023; and Hammerath et al., arXiv:1707.06027, 2017)."]}, "run_times": {"this_property": ["Our DFT code, r²SCAN single point with Bader charges (48 atoms, 400 k-points, spin-polarised): 42 min on 32 vCPUs (AMD EPYC)."]}}